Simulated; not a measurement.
{"material": "amorphous Pr₀.₈Zr₀.₂O₁.₆ on 4H-SiC", "family": "amorphous insulators on GaN and silicon carbide", "design": {"channel": "4H-SiC", "host": "Pr", "guest": "Zr", "share": 0.2, "nitrogen": 0}, "what": "one periodic stack of partly crystallised Pr₀.₈Zr₀.₂O₁.₆ and 4H-SiC(0001), with two interfaces", "formula": "Pr28Zr7C120H24O68Si120", "method": "Quenched from the melt with the learned potential PET-MAD, and partly relaxed in r²SCAN (our DFT code) with the channel's inner planes held. The barriers use this stack's line-up, HSE06 edges for the channel, and dielectric-dependent PBE0 edges for the vibrating glass. The channel is two mirrored halves, whose backs are capped with hydrogen and face each other across a gap.", "check_against_measurements": {"summary": "Barriers for holes were compared with 18 photoemission values from three groups, mostly of simple oxides on GaN. A change of insulator within one group's values was 0.63 eV off, against 1.03 eV for predicting no change, but among the metal oxides alone it was hardly better than predicting no change. Barriers for electrons failed the same check (1.6 eV off, no better than no change), and oxynitrides, the interface's own dipole and the other properties are unchecked.", "properties": {"barrier for holes": {"bar": "missed, with an error in a change of 0.63 eV, where 0.5 was allowed and predicting no change gives 1.03", "least_change_taken_as_resolved": "0.65 eV"}}, "failed": {"barrier for electrons": "an error in a change of 1.63 eV, against a bar of 0.50 and 1.60 for predicting no change"}}, "known_limit": "Against 12 measured cases on GaN and SiC, ten of this method's conduction edges were within about 0.8 eV, as often high as low. MgO's was about 3 eV too low, and that of an oxide of Al and Ti 1.5 eV too high. So a change in the barrier for electrons between insulators was no better than predicting none. Where our DFT code holds a lanthanide's 4f shell in the core, it uses pslibrary's PAW files with an added f projector. That projector was set by agreement with VASP, so a repeat in VASP isn't wholly independent.", "caveats": ["The learned potential treated Pr as La. DFT has Pr with its 4f shell in the core, so the edges leave out any 4f levels.", "By our own rule, a cell is partly crystallised if its cations' strongest Bragg peak is over half a perfect crystal's. Glassy ones have 0.15 to 0.4 of it, and some lie between.", "The hybrid's gaps of these glasses can miss those of real films by about 2 eV either way. Silica's is 9.9 eV against a measured 8.9 (Afanas'ev and Stesmans, 2000), and MgO's barriers on GaN are 2.3 eV for holes and 0.1 for electrons, against a measured 1.2 and 2.8 (Supardan and colleagues, 2019)."], "caution": "Some of these results are doubtful; see the notes after them.", "quench_ps": 13.8, "partly_crystallised": true, "strongest_bragg_peak_of_the_cations": 0.618, "barriers_ev": {"electrons": 0.284, "holes": 1.751}, "r2scan_gap_at_one_k_point_ev": 1.431, "largest_force_left_ev_angstrom": 0.329, "structure_from_learned_potential": {"lattice_angstrom": [[9.228, 5.328, 0.0], [-9.228, 5.328, 0.0], [0.0, 0.0, 45.937]], "sites_fractional": [["Si", 0.0024, 0.5116, 0.5982], ["Si", 0.1674, 0.8397, 0.5974], ["Si", 0.9974, 0.0023, 0.5975], ["Si", 0.1678, 0.3398, 0.5986], ["Si", 0.3327, 0.6787, 0.596], ["Si", 0.3391, 0.1709, 0.5986], ["Si", 0.5015, 0.5019, 0.5963], ["Si", 0.6598, 0.8305, 0.5966], ["Si", 0.5101, 0.007, 0.5957], ["Si", 0.6732, 0.3376, 0.5975], ["Si", 0.834, 0.6716, 0.5981], ["Si", 0.8342, 0.1703, 0.5945], ["C", 0.165, 0.6728, 0.5825], ["C", 0.337, 0.0039, 0.5839], ["C", 0.1688, 0.171, 0.5847], ["C", 0.334, 0.5063, 0.584], ["C", 0.5008, 0.8376, 0.5815], ["C", 0.5034, 0.3353, 0.5835], ["C", 0.6678, 0.6683, 0.5829], ["C", 0.8306, 0.0003, 0.5832], ["C", 0.6713, 0.1739, 0.5816], ["C", 0.8353, 0.5058, 0.5835], ["C", 0.0003, 0.8375, 0.5834], ["C", 0.0028, 0.3415, 0.5841], ["Si", 0.1659, 0.6676, 0.5418], ["Si", 0.3336, 0.0006, 0.5424], ["Si", 0.1674, 0.1675, 0.5428], ["Si", 0.3332, 0.5009, 0.5424], ["Si", 0.5, 0.8338, 0.5413], ["Si", 0.5005, 0.3333, 0.5422], ["Si", 0.6671, 0.6667, 0.542], ["Si", 0.8326, 0.9999, 0.5419], ["Si", 0.6675, 0.168, 0.5412], ["Si", 0.8336, 0.5012, 0.5423], ["Si", 0.9999, 0.8338, 0.5422], ["Si", 0.0003, 0.3347, 0.5422], ["C", 0.1667, 0.5, 0.5282], ["C", 0.3333, 0.8333, 0.5282], ["C", 0.1667, 1.0, 0.5282], ["C", 0.3333, 0.3333, 0.5282], ["C", 0.5, 0.6667, 0.5282], ["C", 0.5, 0.1667, 0.5282], ["C", 0.6667, 0.5, 0.5282], ["C", 0.8333, 0.8333, 0.5282], ["C", 0.6667, 1.0, 0.5282], ["C", 0.8333, 0.3333, 0.5282], ["C", 0.0, 0.6667, 0.5282], ["C", 0.0, 0.1667, 0.5282], ["Si", 0.1667, 0.5, 0.4869], ["Si", 0.3333, 0.8333, 0.4869], ["Si", 0.1667, 1.0, 0.4869], ["Si", 0.3333, 0.3333, 0.4869], ["Si", 0.5, 0.6667, 0.4869], ["Si", 0.5, 0.1667, 0.4869], ["Si", 0.6667, 0.5, 0.4869], ["Si", 0.8333, 0.8333, 0.4869], ["Si", 0.6667, 1.0, 0.4869], ["Si", 0.8333, 0.3333, 0.4869], ["Si", 0.0, 0.6667, 0.4869], ["Si", 0.0, 0.1667, 0.4869], ["C", 0.1667, 0.6667, 0.4732], ["C", 0.3333, 0.0, 0.4732], ["C", 0.1667, 0.1667, 0.4732], ["C", 0.3333, 0.5, 0.4732], ["C", 0.5, 0.8333, 0.4732], ["C", 0.5, 0.3333, 0.4732], ["C", 0.6667, 0.6667, 0.4732], ["C", 0.8333, 0.0, 0.4732], ["C", 0.6667, 0.1667, 0.4732], ["C", 0.8333, 0.5, 0.4732], ["C", 0.0, 0.8333, 0.4732], ["C", 0.0, 0.3333, 0.4732], ["Si", 0.1667, 0.6667, 0.4321], ["Si", 0.3333, 0.0, 0.4321], ["Si", 0.1667, 0.1667, 0.4321], ["Si", 0.3333, 0.5, 0.4321], ["Si", 0.5, 0.8333, 0.4321], ["Si", 0.5, 0.3333, 0.4321], ["Si", 0.6667, 0.6667, 0.4321], ["Si", 0.8333, 0.0, 0.4321], ["Si", 0.6667, 0.1667, 0.4321], ["Si", 0.8333, 0.5, 0.4321], ["Si", 0.0, 0.8333, 0.4321], ["Si", 0.0, 0.3333, 0.4321], ["C", 1.0, 0.5, 0.4185], ["C", 0.1667, 0.8333, 0.4185], ["C", 0.0, 0.0, 0.4185], ["C", 0.1667, 0.3333, 0.4185], ["C", 0.3333, 0.6667, 0.4185], ["C", 0.3333, 0.1667, 0.4185], ["C", 0.5, 0.5, 0.4185], ["C", 0.6667, 0.8333, 0.4185], ["C", 0.5, 1.0, 0.4185], ["C", 0.6667, 0.3333, 0.4185], ["C", 0.8333, 0.6667, 0.4185], ["C", 0.8333, 0.1667, 0.4185], ["Si", 1.0, 0.5, 0.3773], ["Si", 0.1667, 0.8333, 0.3773], ["Si", 0.0, 0.0, 0.3773], ["Si", 0.1667, 0.3333, 0.3773], ["Si", 0.3333, 0.6667, 0.3773], ["Si", 0.3333, 0.1667, 0.3773], ["Si", 0.5, 0.5, 0.3773], ["Si", 0.6667, 0.8333, 0.3773], ["Si", 0.5, 1.0, 0.3773], ["Si", 0.6667, 0.3333, 0.3773], ["Si", 0.8333, 0.6667, 0.3773], ["Si", 0.8333, 0.1667, 0.3773], ["C", 0.1667, 0.6667, 0.3636], ["C", 0.3333, 0.0, 0.3636], ["C", 0.1667, 0.1667, 0.3636], ["C", 0.3333, 0.5, 0.3636], ["C", 0.5, 0.8333, 0.3636], ["C", 0.5, 0.3333, 0.3636], ["C", 0.6667, 0.6667, 0.3636], ["C", 0.8333, 0.0, 0.3636], ["C", 0.6667, 0.1667, 0.3636], ["C", 0.8333, 0.5, 0.3636], ["C", 0.0, 0.8333, 0.3636], ["C", 0.0, 0.3333, 0.3636], ["H", 0.1667, 0.6667, 0.3403], ["H", 0.3333, 0.0, 0.3403], ["H", 0.1667, 0.1667, 0.3403], ["H", 0.3333, 0.5, 0.3403], ["H", 0.5, 0.8333, 0.3403], ["H", 0.5, 0.3333, 0.3403], ["H", 0.6667, 0.6667, 0.3403], ["H", 0.8333, 0.0, 0.3403], ["H", 0.6667, 0.1667, 0.3403], ["H", 0.8333, 0.5, 0.3403], ["H", 0.0, 0.8333, 0.3403], ["H", 0.0, 0.3333, 0.3403], ["Si", 0.0007, 0.4995, 0.9998], ["Si", 0.1708, 0.8351, 0.9996], ["Si", 0.0004, 0.999, 0.9977], ["Si", 0.1652, 0.3396, 0.9997], ["Si", 0.3348, 0.667, 0.0043], ["Si", 0.3367, 0.1643, 0.9985], ["Si", 0.4904, 0.4907, 0.0016], ["Si", 0.6653, 0.8263, 0.9991], ["Si", 0.5021, 0.9999, 0.9997], ["Si", 0.6665, 0.3366, 0.9989], ["Si", 0.838, 0.6666, 0.0003], ["Si", 0.8328, 0.1672, 0.9977], ["C", 0.1665, 0.6675, 0.014], ["C", 0.3354, 0.9994, 0.0137], ["C", 0.1681, 0.1685, 0.0115], ["C", 0.3307, 0.4996, 0.0158], ["C", 0.5035, 0.8344, 0.014], ["C", 0.4986, 0.329, 0.0142], ["C", 0.6655, 0.6609, 0.0132], ["C", 0.8328, 0.9983, 0.012], ["C", 0.6675, 0.1681, 0.0127], ["C", 0.8348, 0.5, 0.0139], ["C", 0.0034, 0.8356, 0.0133], ["C", 0.997, 0.3318, 0.0138], ["Si", 0.1665, 0.6668, 0.0552], ["Si", 0.3337, 0.0003, 0.0546], ["Si", 0.1668, 0.1669, 0.0537], ["Si", 0.3326, 0.4998, 0.0559], ["Si", 0.5008, 0.8337, 0.0551], ["Si", 0.4997, 0.332, 0.0548], ["Si", 0.6667, 0.6657, 0.0545], ["Si", 0.8336, 0.0, 0.0538], ["Si", 0.6671, 0.1673, 0.0541], ["Si", 0.8333, 0.4997, 0.0547], ["Si", 0.0008, 0.8342, 0.0545], ["Si", 0.9988, 0.3326, 0.0546], ["C", 0.1667, 0.5, 0.0684], ["C", 0.3333, 0.8333, 0.0684], ["C", 0.1667, 1.0, 0.0684], ["C", 0.3333, 0.3333, 0.0684], ["C", 0.5, 0.6667, 0.0684], ["C", 0.5, 0.1667, 0.0684], ["C", 0.6667, 0.5, 0.0684], ["C", 0.8333, 0.8333, 0.0684], ["C", 0.6667, 1.0, 0.0684], ["C", 0.8333, 0.3333, 0.0684], ["C", 0.0, 0.6667, 0.0684], ["C", 0.0, 0.1667, 0.0684], ["Si", 0.1667, 0.5, 0.1096], ["Si", 0.3333, 0.8333, 0.1096], ["Si", 0.1667, 1.0, 0.1096], ["Si", 0.3333, 0.3333, 0.1096], ["Si", 0.5, 0.6667, 0.1096], ["Si", 0.5, 0.1667, 0.1096], ["Si", 0.6667, 0.5, 0.1096], ["Si", 0.8333, 0.8333, 0.1096], ["Si", 0.6667, 1.0, 0.1096], ["Si", 0.8333, 0.3333, 0.1096], ["Si", 0.0, 0.6667, 0.1096], ["Si", 0.0, 0.1667, 0.1096], ["C", 0.1667, 0.6667, 0.1234], ["C", 0.3333, 0.0, 0.1234], ["C", 0.1667, 0.1667, 0.1234], ["C", 0.3333, 0.5, 0.1234], ["C", 0.5, 0.8333, 0.1234], ["C", 0.5, 0.3333, 0.1234], ["C", 0.6667, 0.6667, 0.1234], ["C", 0.8333, 0.0, 0.1234], ["C", 0.6667, 0.1667, 0.1234], ["C", 0.8333, 0.5, 0.1234], ["C", 0.0, 0.8333, 0.1234], ["C", 0.0, 0.3333, 0.1234], ["Si", 0.1667, 0.6667, 0.1644], ["Si", 0.3333, 0.0, 0.1644], ["Si", 0.1667, 0.1667, 0.1644], ["Si", 0.3333, 0.5, 0.1644], ["Si", 0.5, 0.8333, 0.1644], ["Si", 0.5, 0.3333, 0.1644], ["Si", 0.6667, 0.6667, 0.1644], ["Si", 0.8333, 0.0, 0.1644], ["Si", 0.6667, 0.1667, 0.1644], ["Si", 0.8333, 0.5, 0.1644], ["Si", 0.0, 0.8333, 0.1644], ["Si", 0.0, 0.3333, 0.1644], ["C", 1.0, 0.5, 0.178], ["C", 0.1667, 0.8333, 0.178], ["C", 0.0, 0.0, 0.178], ["C", 0.1667, 0.3333, 0.178], ["C", 0.3333, 0.6667, 0.178], ["C", 0.3333, 0.1667, 0.178], ["C", 0.5, 0.5, 0.178], ["C", 0.6667, 0.8333, 0.178], ["C", 0.5, 1.0, 0.178], ["C", 0.6667, 0.3333, 0.178], ["C", 0.8333, 0.6667, 0.178], ["C", 0.8333, 0.1667, 0.178], ["Si", 1.0, 0.5, 0.2192], ["Si", 0.1667, 0.8333, 0.2192], ["Si", 0.0, 0.0, 0.2192], ["Si", 0.1667, 0.3333, 0.2192], ["Si", 0.3333, 0.6667, 0.2192], ["Si", 0.3333, 0.1667, 0.2192], ["Si", 0.5, 0.5, 0.2192], ["Si", 0.6667, 0.8333, 0.2192], ["Si", 0.5, 1.0, 0.2192], ["Si", 0.6667, 0.3333, 0.2192], ["Si", 0.8333, 0.6667, 0.2192], ["Si", 0.8333, 0.1667, 0.2192], ["C", 0.1667, 0.6667, 0.233], ["C", 0.3333, 0.0, 0.233], ["C", 0.1667, 0.1667, 0.233], ["C", 0.3333, 0.5, 0.233], ["C", 0.5, 0.8333, 0.233], ["C", 0.5, 0.3333, 0.233], ["C", 0.6667, 0.6667, 0.233], ["C", 0.8333, 0.0, 0.233], ["C", 0.6667, 0.1667, 0.233], ["C", 0.8333, 0.5, 0.233], ["C", 0.0, 0.8333, 0.233], ["C", 0.0, 0.3333, 0.233], ["H", 0.1667, 0.6667, 0.2563], ["H", 0.3333, 0.0, 0.2563], ["H", 0.1667, 0.1667, 0.2563], ["H", 0.3333, 0.5, 0.2563], ["H", 0.5, 0.8333, 0.2563], ["H", 0.5, 0.3333, 0.2563], ["H", 0.6667, 0.6667, 0.2563], ["H", 0.8333, 0.0, 0.2563], ["H", 0.6667, 0.1667, 0.2563], ["H", 0.8333, 0.5, 0.2563], ["H", 0.0, 0.8333, 0.2563], ["H", 0.0, 0.3333, 0.2563], ["O", 0.0485, 0.8423, 0.8555], ["O", 0.6546, 0.8077, 0.964], ["Pr", 0.1873, 0.2141, 0.9327], ["O", 0.5497, 0.1274, 0.9028], ["Pr", 0.9056, 0.1706, 0.8594], ["O", 0.8386, 0.7982, 0.9132], ["O", 0.6381, 0.6253, 0.6875], ["O", 0.9838, 0.8541, 0.6897], ["O", 0.6376, 0.8095, 0.6313], ["O", 0.6682, 0.3539, 0.9639], ["O", 0.7626, 0.8905, 0.7305], ["O", 0.3054, 0.6626, 0.85], ["O", 0.1366, 0.1796, 0.7485], ["O", 0.7207, 0.2119, 0.7015], ["O", 0.7047, 0.4757, 0.9005], ["Pr", 0.778, 0.8801, 0.6713], ["Pr", 0.3838, 0.9443, 0.6649], ["O", 0.1657, 0.3641, 0.965], ["O", 0.4415, 0.8939, 0.8093], ["Pr", 0.8287, 0.3676, 0.7969], ["O", 0.1771, 0.7508, 0.6928], ["Pr", 0.3357, 0.4679, 0.8705], ["Pr", 0.3131, 0.4207, 0.7335], ["O", 0.7912, 0.7931, 0.8142], ["O", 0.372, 0.0667, 0.8462], ["Zr", 0.012, 0.8059, 0.9335], ["O", 0.3818, 0.1221, 0.7001], ["O", 0.0038, 0.5285, 0.6339], ["O", 0.6835, 0.0908, 0.7618], ["Pr", 0.4788, 0.9108, 0.8656], ["Zr", 0.1414, 0.1907, 0.7952], ["Zr", 0.0722, 0.5737, 0.7242], ["Pr", 0.8895, 0.3131, 0.6632], ["Pr", 0.6249, 0.5737, 0.9351], ["Pr", 0.6203, 0.3187, 0.8633], ["O", 0.7894, 0.5601, 0.7768], ["O", 0.0394, 0.7426, 0.7482], ["O", 0.9859, 0.1193, 0.9022], ["O", 0.1787, 0.836, 0.9638], ["O", 0.1945, 0.0244, 0.7933], ["O", 0.3498, 0.8406, 0.9101], ["O", 0.344, 0.3763, 0.6868], ["Zr", 0.4056, 0.0581, 0.7997], ["O", 0.0885, 0.418, 0.7027], ["O", 0.0206, 0.6464, 0.9139], ["Pr", 0.5802, 0.2321, 0.7359], ["O", 0.9312, 0.4047, 0.7514], ["O", 0.9836, 0.9987, 0.6327], ["O", 0.3486, 0.1731, 0.6344], ["Pr", 0.5213, 0.8543, 0.7368], ["O", 0.8207, 0.5371, 0.839], ["Pr", 0.4041, 0.6031, 0.6629], ["Pr", 0.7732, 0.7159, 0.8635], ["O", 0.5327, 0.7173, 0.7781], ["O", 0.947, 0.1706, 0.7984], ["O", 0.012, 0.5084, 0.9648], ["Zr", 0.2, 0.0552, 0.8666], ["O", 0.8311, 0.1699, 0.9622], ["O", 0.1634, 0.8431, 0.6334], ["O", 0.1347, 0.1698, 0.8412], ["O", 0.7084, 0.9296, 0.8711], ["O", 0.6945, 0.1424, 0.8323], ["Pr", 0.8977, 0.1729, 0.732], ["O", 0.3285, 0.2514, 0.8888], ["O", 0.8539, 0.6751, 0.9648], ["O", 0.3896, 0.0061, 0.7557], ["O", 0.5419, 0.0231, 0.6301], ["O", 0.8602, 0.3443, 0.8771], ["O", 0.9341, 0.1284, 0.6834], ["Pr", 0.5789, 0.5274, 0.7958], ["O", 0.6873, 0.3368, 0.633], ["O", 0.8892, 0.5419, 0.694], ["O", 0.3287, 0.7048, 0.6306], ["Pr", 0.1591, 0.1647, 0.6646], ["O", 0.4514, 0.4633, 0.9677], ["Pr", 0.8376, 0.3789, 0.929], ["Pr", 0.9826, 0.7511, 0.8014], ["O", 0.2695, 0.6286, 0.7443], ["O", 0.4531, 0.6081, 0.909], ["Pr", 0.5632, 0.3885, 0.6679], ["Pr", 0.7, 0.9531, 0.8013], ["Zr", 0.3924, 0.0223, 0.9315], ["O", 0.142, 0.4585, 0.8985], ["O", 0.4994, 0.9911, 0.9643], ["Pr", 0.7747, 0.9754, 0.9277], ["O", 0.5484, 0.5136, 0.8464], ["O", 0.5385, 0.44, 0.7412], ["O", 0.0008, 0.9928, 0.9617], ["O", 0.8423, 0.6779, 0.6339], ["Pr", 0.0482, 0.5896, 0.8656], ["Pr", 0.1786, 0.9696, 0.7307], ["Pr", 0.2923, 0.6374, 0.7985], ["O", 0.1857, 0.9849, 0.9117], ["Pr", 0.2494, 0.6167, 0.9354], ["O", 0.5513, 0.266, 0.7945], ["Pr", 0.7802, 0.6664, 0.7283], ["Zr", 0.002, 0.7059, 0.6638], ["O", 0.1615, 0.344, 0.6343], ["O", 0.2929, 0.4, 0.7923], ["O", 0.5001, 0.4951, 0.6317], ["O", 0.3403, 0.1495, 0.9628], ["O", 0.058, 0.5752, 0.8105], ["O", 0.5063, 0.8294, 0.6884]]}, "structure_after_r2scan": {"lattice_angstrom": [[9.228, 5.328, 0.0], [-9.228, 5.328, 0.0], [0.0, 0.0, 45.937]], "sites_fractional": [["Si", 0.9992, 0.5095, 0.5988], ["Si", 0.1666, 0.8377, 0.5979], ["Si", 0.9974, 0.0016, 0.5976], ["Si", 0.1679, 0.3369, 0.599], ["Si", 0.3309, 0.6763, 0.5967], ["Si", 0.3358, 0.1693, 0.5991], ["Si", 0.501, 0.5, 0.5965], ["Si", 0.6556, 0.8268, 0.5963], ["Si", 0.5062, 0.0039, 0.5962], ["Si", 0.6711, 0.3385, 0.5975], ["Si", 0.8338, 0.672, 0.5983], ["Si", 0.8318, 0.1674, 0.5883], ["C", 0.1631, 0.67, 0.5831], ["C", 0.3351, 0.0028, 0.5843], ["C", 0.167, 0.1694, 0.5846], ["C", 0.3328, 0.5045, 0.5843], ["C", 0.4982, 0.836, 0.5816], ["C", 0.5011, 0.3331, 0.5835], ["C", 0.6671, 0.6671, 0.5828], ["C", 0.8289, 0.9979, 0.5831], ["C", 0.6683, 0.1721, 0.5816], ["C", 0.8341, 0.5054, 0.5836], ["C", 0.0003, 0.8373, 0.5836], ["C", 0.0002, 0.3383, 0.5849], ["Si", 0.1655, 0.6676, 0.5422], ["Si", 0.333, 1.0, 0.5426], ["Si", 0.1677, 0.1672, 0.5428], ["Si", 0.3335, 0.5007, 0.5427], ["Si", 0.499, 0.833, 0.5415], ["Si", 0.5002, 0.3331, 0.5424], ["Si", 0.6667, 0.6661, 0.5421], ["Si", 0.8322, 0.9985, 0.5412], ["Si", 0.6661, 0.1675, 0.5407], ["Si", 0.8336, 0.5018, 0.5425], ["Si", 0.0005, 0.8338, 0.5424], ["Si", 0.0006, 0.3351, 0.5416], ["C", 0.1667, 0.5, 0.5282], ["C", 0.3333, 0.8333, 0.5282], ["C", 0.1667, 1.0, 0.5282], ["C", 0.3333, 0.3333, 0.5282], ["C", 0.5, 0.6667, 0.5282], ["C", 0.5, 0.1667, 0.5282], ["C", 0.6667, 0.5, 0.5282], ["C", 0.8333, 0.8333, 0.5282], ["C", 0.6667, 1.0, 0.5282], ["C", 0.8333, 0.3333, 0.5282], ["C", 0.0, 0.6667, 0.5282], ["C", 0.0, 0.1667, 0.5282], ["Si", 0.1667, 0.5, 0.4869], ["Si", 0.3333, 0.8333, 0.4869], ["Si", 0.1667, 1.0, 0.4869], ["Si", 0.3333, 0.3333, 0.4869], ["Si", 0.5, 0.6667, 0.4869], ["Si", 0.5, 0.1667, 0.4869], ["Si", 0.6667, 0.5, 0.4869], ["Si", 0.8333, 0.8333, 0.4869], ["Si", 0.6667, 1.0, 0.4869], ["Si", 0.8333, 0.3333, 0.4869], ["Si", 0.0, 0.6667, 0.4869], ["Si", 0.0, 0.1667, 0.4869], ["C", 0.1667, 0.6667, 0.4732], ["C", 0.3333, 0.0, 0.4732], ["C", 0.1667, 0.1667, 0.4732], ["C", 0.3333, 0.5, 0.4732], ["C", 0.5, 0.8333, 0.4732], ["C", 0.5, 0.3333, 0.4732], ["C", 0.6667, 0.6667, 0.4732], ["C", 0.8333, 0.0, 0.4732], ["C", 0.6667, 0.1667, 0.4732], ["C", 0.8333, 0.5, 0.4732], ["C", 0.0, 0.8333, 0.4732], ["C", 0.0, 0.3333, 0.4732], ["Si", 0.1667, 0.6667, 0.4321], ["Si", 0.3333, 0.0, 0.4321], ["Si", 0.1667, 0.1667, 0.4321], ["Si", 0.3333, 0.5, 0.4321], ["Si", 0.5, 0.8333, 0.4321], ["Si", 0.5, 0.3333, 0.4321], ["Si", 0.6667, 0.6667, 0.4321], ["Si", 0.8333, 0.0, 0.4321], ["Si", 0.6667, 0.1667, 0.4321], ["Si", 0.8333, 0.5, 0.4321], ["Si", 0.0, 0.8333, 0.4321], ["Si", 0.0, 0.3333, 0.4321], ["C", 1.0, 0.5, 0.4185], ["C", 0.1667, 0.8333, 0.4185], ["C", 0.0, 0.0, 0.4185], ["C", 0.1667, 0.3333, 0.4185], ["C", 0.3333, 0.6667, 0.4185], ["C", 0.3333, 0.1667, 0.4185], ["C", 0.5, 0.5, 0.4185], ["C", 0.6667, 0.8333, 0.4185], ["C", 0.5, 1.0, 0.4185], ["C", 0.6667, 0.3333, 0.4185], ["C", 0.8333, 0.6667, 0.4185], ["C", 0.8333, 0.1667, 0.4185], ["Si", 1.0, 0.5, 0.3773], ["Si", 0.1667, 0.8333, 0.3773], ["Si", 0.0, 0.0, 0.3773], ["Si", 0.1667, 0.3333, 0.3773], ["Si", 0.3333, 0.6667, 0.3773], ["Si", 0.3333, 0.1667, 0.3773], ["Si", 0.5, 0.5, 0.3773], ["Si", 0.6667, 0.8333, 0.3773], ["Si", 0.5, 1.0, 0.3773], ["Si", 0.6667, 0.3333, 0.3773], ["Si", 0.8333, 0.6667, 0.3773], ["Si", 0.8333, 0.1667, 0.3773], ["C", 0.1667, 0.6667, 0.3636], ["C", 0.3333, 0.0, 0.3636], ["C", 0.1667, 0.1667, 0.3636], ["C", 0.3333, 0.5, 0.3636], ["C", 0.5, 0.8333, 0.3636], ["C", 0.5, 0.3333, 0.3636], ["C", 0.6667, 0.6667, 0.3636], ["C", 0.8333, 0.0, 0.3636], ["C", 0.6667, 0.1667, 0.3636], ["C", 0.8333, 0.5, 0.3636], ["C", 0.0, 0.8333, 0.3636], ["C", 0.0, 0.3333, 0.3636], ["H", 0.1667, 0.6667, 0.3403], ["H", 0.3333, 0.0, 0.3403], ["H", 0.1667, 0.1667, 0.3403], ["H", 0.3333, 0.5, 0.3403], ["H", 0.5, 0.8333, 0.3403], ["H", 0.5, 0.3333, 0.3403], ["H", 0.6667, 0.6667, 0.3403], ["H", 0.8333, 0.0, 0.3403], ["H", 0.6667, 0.1667, 0.3403], ["H", 0.8333, 0.5, 0.3403], ["H", 0.0, 0.8333, 0.3403], ["H", 0.0, 0.3333, 0.3403], ["Si", 0.0015, 0.4951, 0.9991], ["Si", 0.1707, 0.8338, 0.9997], ["Si", 0.9987, 0.9947, 0.9972], ["Si", 0.1628, 0.3297, 0.9999], ["Si", 0.3334, 0.6656, 0.0099], ["Si", 0.3362, 0.1616, 0.9974], ["Si", 0.4931, 0.495, 0.0006], ["Si", 0.6647, 0.8234, 0.9983], ["Si", 0.5013, 0.9987, 0.9997], ["Si", 0.6691, 0.3345, 0.998], ["Si", 0.838, 0.6633, 0.0007], ["Si", 0.8325, 0.1618, 0.9965], ["C", 0.1658, 0.6653, 0.014], ["C", 0.3354, 0.998, 0.0136], ["C", 0.1673, 0.1626, 0.0117], ["C", 0.3294, 0.4966, 0.0153], ["C", 0.5029, 0.832, 0.0138], ["C", 0.4993, 0.3303, 0.0125], ["C", 0.6664, 0.6605, 0.0132], ["C", 0.8315, 0.9948, 0.0114], ["C", 0.6683, 0.1658, 0.012], ["C", 0.8359, 0.497, 0.0137], ["C", 0.0029, 0.8328, 0.0132], ["C", 0.9967, 0.3274, 0.0132], ["Si", 0.1653, 0.6663, 0.0558], ["Si", 0.3336, 0.0006, 0.0544], ["Si", 0.1662, 0.165, 0.0536], ["Si", 0.3324, 0.4986, 0.0563], ["Si", 0.5016, 0.8342, 0.0557], ["Si", 0.5003, 0.3324, 0.054], ["Si", 0.6673, 0.6656, 0.0544], ["Si", 0.8335, 0.9993, 0.0535], ["Si", 0.6675, 0.1674, 0.0537], ["Si", 0.8332, 0.4985, 0.0544], ["Si", 0.0008, 0.8343, 0.0543], ["Si", 0.9978, 0.331, 0.0542], ["C", 0.1667, 0.5, 0.0684], ["C", 0.3333, 0.8333, 0.0684], ["C", 0.1667, 1.0, 0.0684], ["C", 0.3333, 0.3333, 0.0684], ["C", 0.5, 0.6667, 0.0684], ["C", 0.5, 0.1667, 0.0684], ["C", 0.6667, 0.5, 0.0684], ["C", 0.8333, 0.8333, 0.0684], ["C", 0.6667, 1.0, 0.0684], ["C", 0.8333, 0.3333, 0.0684], ["C", 0.0, 0.6667, 0.0684], ["C", 0.0, 0.1667, 0.0684], ["Si", 0.1667, 0.5, 0.1096], ["Si", 0.3333, 0.8333, 0.1096], ["Si", 0.1667, 1.0, 0.1096], ["Si", 0.3333, 0.3333, 0.1096], ["Si", 0.5, 0.6667, 0.1096], ["Si", 0.5, 0.1667, 0.1096], ["Si", 0.6667, 0.5, 0.1096], ["Si", 0.8333, 0.8333, 0.1096], ["Si", 0.6667, 1.0, 0.1096], ["Si", 0.8333, 0.3333, 0.1096], ["Si", 0.0, 0.6667, 0.1096], ["Si", 0.0, 0.1667, 0.1096], ["C", 0.1667, 0.6667, 0.1234], ["C", 0.3333, 0.0, 0.1234], ["C", 0.1667, 0.1667, 0.1234], ["C", 0.3333, 0.5, 0.1234], ["C", 0.5, 0.8333, 0.1234], ["C", 0.5, 0.3333, 0.1234], ["C", 0.6667, 0.6667, 0.1234], ["C", 0.8333, 0.0, 0.1234], ["C", 0.6667, 0.1667, 0.1234], ["C", 0.8333, 0.5, 0.1234], ["C", 0.0, 0.8333, 0.1234], ["C", 0.0, 0.3333, 0.1234], ["Si", 0.1667, 0.6667, 0.1644], ["Si", 0.3333, 0.0, 0.1644], ["Si", 0.1667, 0.1667, 0.1644], ["Si", 0.3333, 0.5, 0.1644], ["Si", 0.5, 0.8333, 0.1644], ["Si", 0.5, 0.3333, 0.1644], ["Si", 0.6667, 0.6667, 0.1644], ["Si", 0.8333, 0.0, 0.1644], ["Si", 0.6667, 0.1667, 0.1644], ["Si", 0.8333, 0.5, 0.1644], ["Si", 0.0, 0.8333, 0.1644], ["Si", 0.0, 0.3333, 0.1644], ["C", 1.0, 0.5, 0.178], ["C", 0.1667, 0.8333, 0.178], ["C", 0.0, 0.0, 0.178], ["C", 0.1667, 0.3333, 0.178], ["C", 0.3333, 0.6667, 0.178], ["C", 0.3333, 0.1667, 0.178], ["C", 0.5, 0.5, 0.178], ["C", 0.6667, 0.8333, 0.178], ["C", 0.5, 1.0, 0.178], ["C", 0.6667, 0.3333, 0.178], ["C", 0.8333, 0.6667, 0.178], ["C", 0.8333, 0.1667, 0.178], ["Si", 1.0, 0.5, 0.2192], ["Si", 0.1667, 0.8333, 0.2192], ["Si", 0.0, 0.0, 0.2192], ["Si", 0.1667, 0.3333, 0.2192], ["Si", 0.3333, 0.6667, 0.2192], ["Si", 0.3333, 0.1667, 0.2192], ["Si", 0.5, 0.5, 0.2192], ["Si", 0.6667, 0.8333, 0.2192], ["Si", 0.5, 1.0, 0.2192], ["Si", 0.6667, 0.3333, 0.2192], ["Si", 0.8333, 0.6667, 0.2192], ["Si", 0.8333, 0.1667, 0.2192], ["C", 0.1667, 0.6667, 0.233], ["C", 0.3333, 0.0, 0.233], ["C", 0.1667, 0.1667, 0.233], ["C", 0.3333, 0.5, 0.233], ["C", 0.5, 0.8333, 0.233], ["C", 0.5, 0.3333, 0.233], ["C", 0.6667, 0.6667, 0.233], ["C", 0.8333, 0.0, 0.233], ["C", 0.6667, 0.1667, 0.233], ["C", 0.8333, 0.5, 0.233], ["C", 0.0, 0.8333, 0.233], ["C", 0.0, 0.3333, 0.233], ["H", 0.1667, 0.6667, 0.2563], ["H", 0.3333, 0.0, 0.2563], ["H", 0.1667, 0.1667, 0.2563], ["H", 0.3333, 0.5, 0.2563], ["H", 0.5, 0.8333, 0.2563], ["H", 0.5, 0.3333, 0.2563], ["H", 0.6667, 0.6667, 0.2563], ["H", 0.8333, 0.0, 0.2563], ["H", 0.6667, 0.1667, 0.2563], ["H", 0.8333, 0.5, 0.2563], ["H", 0.0, 0.8333, 0.2563], ["H", 0.0, 0.3333, 0.2563], ["O", 0.0156, 0.8001, 0.8542], ["O", 0.6454, 0.801, 0.9633], ["Pr", 0.1806, 0.187, 0.9311], ["O", 0.5283, 0.0826, 0.8996], ["Pr", 0.8859, 0.1206, 0.8558], ["O", 0.8306, 0.7569, 0.9134], ["O", 0.6301, 0.6146, 0.6876], ["O", 0.9781, 0.8457, 0.6895], ["O", 0.6335, 0.8061, 0.6309], ["O", 0.6784, 0.3511, 0.9627], ["O", 0.7572, 0.8689, 0.7415], ["O", 0.2768, 0.6139, 0.8508], ["O", 0.1213, 0.1582, 0.7468], ["O", 0.6567, 0.2262, 0.6932], ["O", 0.7028, 0.4317, 0.8984], ["Pr", 0.7787, 0.8627, 0.6692], ["Pr", 0.3795, 0.9333, 0.6663], ["O", 0.1715, 0.3447, 0.9652], ["O", 0.4293, 0.8537, 0.8073], ["Pr", 0.8019, 0.334, 0.7971], ["O", 0.1697, 0.7399, 0.6943], ["Pr", 0.3165, 0.4193, 0.8683], ["Pr", 0.2975, 0.405, 0.7348], ["O", 0.7496, 0.7427, 0.815], ["O", 0.3371, 0.0145, 0.845], ["Zr", 0.0116, 0.7694, 0.9329], ["O", 0.3434, 0.0986, 0.6991], ["O", 0.9967, 0.5203, 0.6346], ["O", 0.6614, 0.0672, 0.7579], ["Pr", 0.4671, 0.8765, 0.866], ["Zr", 0.1259, 0.1569, 0.7941], ["Zr", 0.0473, 0.5485, 0.7256], ["Pr", 0.8662, 0.3093, 0.6664], ["Pr", 0.6407, 0.5338, 0.935], ["Pr", 0.5781, 0.2683, 0.8631], ["O", 0.7621, 0.5179, 0.7759], ["O", 0.0047, 0.7077, 0.748], ["O", 0.0046, 0.0571, 0.8937], ["O", 0.1783, 0.831, 0.964], ["O", 0.1696, 0.9863, 0.7909], ["O", 0.3534, 0.799, 0.9133], ["O", 0.3313, 0.3733, 0.6872], ["Zr", 0.3809, 0.015, 0.8002], ["O", 0.0609, 0.3905, 0.7037], ["O", 0.006, 0.6105, 0.9117], ["Pr", 0.5443, 0.2011, 0.7363], ["O", 0.9104, 0.3716, 0.7517], ["O", 0.978, 0.9996, 0.6326], ["O", 0.3386, 0.1718, 0.6351], ["Pr", 0.4878, 0.8256, 0.7379], ["O", 0.7979, 0.4902, 0.8374], ["Pr", 0.4096, 0.5962, 0.6624], ["Pr", 0.739, 0.665, 0.8648], ["O", 0.5026, 0.665, 0.7737], ["O", 0.9255, 0.1237, 0.7969], ["O", 0.0206, 0.5054, 0.9643], ["Zr", 0.1608, 0.0159, 0.8682], ["O", 0.833, 0.1577, 0.9605], ["O", 0.1635, 0.8386, 0.6341], ["O", 0.1265, 0.1495, 0.8393], ["O", 0.6949, 0.8999, 0.8753], ["O", 0.6735, 0.1014, 0.8315], ["Pr", 0.8893, 0.1463, 0.734], ["O", 0.3251, 0.2113, 0.8867], ["O", 0.852, 0.666, 0.9653], ["O", 0.3658, 0.9661, 0.7548], ["O", 0.5385, 0.0233, 0.6304], ["O", 0.8977, 0.3157, 0.8775], ["O", 0.8973, 0.1084, 0.6838], ["Pr", 0.5545, 0.4884, 0.7956], ["O", 0.6853, 0.3354, 0.6327], ["O", 0.8859, 0.5279, 0.6934], ["O", 0.3263, 0.7001, 0.6314], ["Pr", 0.1477, 0.1611, 0.6661], ["O", 0.4588, 0.4926, 0.9661], ["Pr", 0.8567, 0.3587, 0.9286], ["Pr", 0.9525, 0.7139, 0.801], ["O", 0.2462, 0.6037, 0.745], ["O", 0.4866, 0.5771, 0.9031], ["Pr", 0.5432, 0.3597, 0.6689], ["Pr", 0.6825, 0.909, 0.795], ["Zr", 0.381, 0.9829, 0.9308], ["O", 0.1744, 0.3924, 0.9081], ["O", 0.4985, 0.9852, 0.9646], ["Pr", 0.7861, 0.9445, 0.9264], ["O", 0.5256, 0.4573, 0.8457], ["O", 0.5181, 0.4106, 0.7407], ["O", 0.9955, 0.9857, 0.961], ["O", 0.8457, 0.6835, 0.6342], ["Pr", 0.0252, 0.5595, 0.8626], ["Pr", 0.1533, 0.9385, 0.7308], ["Pr", 0.2718, 0.6005, 0.799], ["O", 0.18, 0.9466, 0.9113], ["Pr", 0.3121, 0.5763, 0.9368], ["O", 0.522, 0.2247, 0.7949], ["Pr", 0.7552, 0.6429, 0.7302], ["Zr", 0.0011, 0.6951, 0.6639], ["O", 0.1591, 0.3379, 0.6344], ["O", 0.273, 0.3697, 0.7923], ["O", 0.5024, 0.4912, 0.6317], ["O", 0.3404, 0.1461, 0.9617], ["O", 0.0402, 0.5519, 0.8084], ["O", 0.5031, 0.8213, 0.6894]]}, "definitions": "The barrier for holes is the channel's valence edge less the insulator's, and that for electrons is the insulator's conduction edge less the channel's. By our own rule, the glass's valence edge passes over one filled level for every 20 anions, which in oxides usually puts it 0.2 to 0.7 eV under the highest, and with nitrogen can put it further. Its conduction edge passes over up to as many empty levels that are spread over fewer than ten atoms.", "notes_on_the_results": {"caveats": ["Half or more of this design's stacks partly crystallised, so its mean barriers aren't those of a wholly amorphous insulator."]}, "run_times": ["r²SCAN and HSE06 on the channel's crystal in our DFT code (8 atoms): 8 s on 16 vCPUs (Intel Xeon).", "melt, quench and vibrations of the glass with PET-MAD, 6 runs (91 atoms): 1,418 to 2,698 s each on 4 vCPUs (AMD EPYC).", "r²SCAN relaxation of the glass in our DFT code, 6 runs (91 atoms): 192 to 502 s each on 16 vCPUs (AMD EPYC, Intel Xeon).", "levels of the glass in our DFT code, once with HSE06 and twice with dielectric-dependent PBE0, 6 runs (91 atoms): 203 to 387 s each on 16 vCPUs (AMD EPYC, Intel Xeon).", "melt and quench of the insulator on the channel with PET-MAD, 10 runs (271 atoms): 1,052 to 3,157 s each on 16 vCPUs (AMD EPYC).", "r²SCAN relaxation of the stack in our DFT code, 10 runs (367 atoms): 281 to 550 s each on 16 vCPUs (AMD EPYC, Intel Xeon)."]}